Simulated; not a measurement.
{"formula": "SmYNCl3", "space_group": "C2/m", "property": "refractive index and optical absorption", "method": {"name": "r²SCAN by independent particles, moved to HSE06's gap, without excitons, local fields, phonons or spin–orbit coupling", "program": "our DFT code", "known_error": "We have no test with 4f electrons held in the core, and in our tests on 54 other crystals with direct gaps over 1.2 eV, it missed the refractive index measured below the gap by 3% on average."}, "notes": ["The 4f electrons of Sm are held in the core, so every transition from or to them is missing, and the real crystal can absorb light below these onsets.", "The onsets share the error of HSE06's gap. In our tests on six semiconductors with 4f electrons in the core, HSE06's gap was narrower than the measured one, mostly an edge of absorption, by 0.35 eV on average and by up to 0.6.", "Coordinates of k are in the reciprocal axes of the conventional cell.", "The remaining notes are on the crystal's structure and ground state.", "Sm is calculated as trivalent, with its 4f electrons held in the core, so their moment and levels are left out. Its PAW file is pslibrary's, regenerated with an added f projector that was set by agreement with VASP.", "Sm's empty 4f level may really lie below the conduction band, and narrow the gap.", "The gap in r²SCAN is usually too narrow, unless a real 4f level lies inside it."], "values": {"refractive_index_at_long_wavelengths": 1.97, "electronic_permittivity": 3.87, "refractive_index_at_589_nm": 2.02, "refractive_index_at_589_nm_by_polarisation": {"at 22° from a": 1.97, "along b": 2.04, "at 51° from c": 2.04}, "birefringence_at_long_wavelengths": 0.063, "birefringence_at_589_nm": 0.073, "abbe_number": 26, "onset_of_direct_absorption_at_1_per_μm_eV": 3.87, "onset_above_band_gap_eV": 0.81, "onset_of_direct_absorption_at_10_per_μm_eV": 4.56, "direct_absorption_at_589_nm_per_μm": 0, "efficiency_of_an_ideal_solar_cell_0.5_μm_thick_by_direct_absorption_percent": 0.1}, "structure": {"cell": {"a": 15.804, "b": 3.897, "c": 10.641, "beta": 119.47}, "sites": [["Sm", "4i", 0.137, 0, 0.2924], ["Y", "4i", 0.4124, 0, 0.0457], ["N", "4i", 0.4257, 0, 0.8464], ["Cl", "4i", 0.0545, 0, 0.7529], ["Cl", "4i", 0.2246, 0, 0.1116], ["Cl", "4i", 0.3389, 0, 0.4869]], "relaxed_in": "r²SCAN", "starting_structure": "a calculated one from the Open Quantum Materials Database"}, "ground_state": {"method": "r²SCAN", "program": "our DFT code", "energy_above_hull_meV_per_atom": 6, "magnetic_order_without_4f_moments": "none"}, "notes_on_the_results": {"notes": ["Every transition is moved up by 0.76 eV, which makes the least direct gap 3.84 eV, as in HSE06. The band gap in HSE06 is 3.07 eV, and without phonons nothing is absorbed between the two.", "The transition across r²SCAN's least direct gap, at the zone-boundary point k = (1, 0, 0), is forbidden or nearly so: its Kane energy 2|p|²/m is under 0.01 eV. The first transition at that point whose mean Kane energy is 1 eV or more lies 0.56 eV higher.", "Some polarisation reaches 1 per μm at 3.84 eV, and at 4.01 eV all of them do, a spread of 0.17 eV. The first polarisation lies along a and the last at 55° from c, 67° apart.", "Up to 11 eV, the mean ε₂, smoothed by 0.1 eV, has peaks of 1.4 at 4.7 eV, 3.9 at 6.4 eV, 5.6 at 8.7 eV and 6.0 at 9.4 eV.", "Sunlight (AM1.5G) offers 1.5 mA/cm² above the band gap of 3.07 eV, of which a film 500 nm thick on a mirror, with no reflection at its front, absorbs 0.0 by direct transitions. With only the radiative loss of a perfect absorber with that gap, a film's efficiency would be 0.1%. With so indirect a gap a real film also absorbs with a phonon's help, as silicon does, and could be far more efficient."]}, "run_times": {"this_property": ["Our DFT code, HSE06 single point with band energies (12 atoms, 36 k-points, bands at 3 k-points): 1.8 min on 16 vCPUs (Intel Xeon).", "Our DFT code, r²SCAN single point with independent-particle optics (12 atoms, 60 k-points, 15-point k-mesh for the optics, 121 bands, k·p interpolation between the k-points): 64 s on 4 vCPUs (Intel Xeon).", "Our DFT code, r²SCAN single point with independent-particle optics (12 atoms, 60 k-points, 1 k-point for the optics, 44 empty bands): 26 s on 4 vCPUs (Intel Xeon).", "Together these used 34 vCPU-minutes."]}}